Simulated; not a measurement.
{"formula": "GaPOS3", "space_group": "P1", "property": "Raman spectrum", "method": {"name": "harmonic modes at Γ, from force constants, Born charges and Raman tensors by perturbation theory in r²SCAN, with Placzek's formula for a powder's areas at 532 nm and 300 K, off resonance", "program": "The DFT code, with our own scripts for the modes, their symmetries and their areas", "known_error": "In our tests on 40 insulators, half of 110 measured Raman lines were met within 1.4%, and nine in ten within 7%; the line of largest area was the one that is measured strongest in 8 of 10 crystals (whose spectra we took from memory), and no efficiency was set against a measured one."}, "notes": ["Strongest means of largest area. Widths aren't calculated, and a narrow line may stand taller.", "Only a few kinds of bond are examined in naming a mode's motion, so it may also stretch others.", "Stability away from Γ wasn't calculated.", "The remaining notes are on the crystal's structure and ground state.", "The gap in r²SCAN is typically 20 to 30% too narrow, by our tests."], "caution": "Some of these results are doubtful; see the notes after them.", "structure": {"cell": {"a": 5.267, "b": 5.681, "c": 5.624, "alpha": 119.63, "beta": 115.01, "gamma": 91.4}, "sites": [["Ga", "1a", 0, 0, 0], ["P", "1a", 0.7671, 0.2409, 0.4839], ["O", "1a", 0.8597, 0.0136, 0.2656], ["S", "1a", 0.1234, 0.5986, 0.7836], ["S", "1a", 0.4222, 0.3528, 0.2632], ["S", "1a", 0.6344, 0.1056, 0.7001]], "relaxed_in": "r²SCAN", "starting_structure": "a calculated one from the Open Quantum Materials Database"}, "values": {"lines_allowed_by_symmetry": 15, "strongest_line_cm-1": 291, "strongest_line_percent_of_area": 32, "strongest_line_efficiency_1e-9_per_cm_per_sr": 720, "total_efficiency_1e-9_per_cm_per_sr": 2200, "lines": [{"frequency_cm-1": 94, "symmetry": "A", "area_percent_of_strongest": 88, "kinetic_energy_and_motion": "S 87%"}, {"frequency_cm-1": 131, "symmetry": "A", "area_percent_of_strongest": 13, "kinetic_energy_and_motion": "S 67%, O 17%"}, {"frequency_cm-1": 159, "symmetry": "A", "area_percent_of_strongest": 20, "kinetic_energy_and_motion": "S 63%, Ga 35%"}, {"frequency_cm-1": 196, "symmetry": "A", "area_percent_of_strongest": 19, "kinetic_energy_and_motion": "S 51%, Ga 25%"}, {"frequency_cm-1": 212, "symmetry": "A", "area_percent_of_strongest": 8, "kinetic_energy_and_motion": "Ga 42%, S 32%, P 20%"}, {"frequency_cm-1": 266, "symmetry": "A", "area_percent_of_strongest": 6, "kinetic_energy_and_motion": "O 40%, Ga 30%, S 20%"}, {"frequency_cm-1": 291, "symmetry": "A", "area_percent_of_strongest": 100, "kinetic_energy_and_motion": "S 93%"}, {"frequency_cm-1": 326, "symmetry": "A", "area_percent_of_strongest": 16, "kinetic_energy_and_motion": "S 44%, O 33%, P 18%"}, {"frequency_cm-1": 364, "symmetry": "A", "area_percent_of_strongest": 7, "kinetic_energy_and_motion": "S 82%"}, {"frequency_cm-1": 394, "symmetry": "A", "area_percent_of_strongest": 7, "kinetic_energy_and_motion": "S 71%"}, {"frequency_cm-1": 429, "symmetry": "A", "area_percent_of_strongest": 13, "kinetic_energy_and_motion": "S 55%, O 37%"}, {"frequency_cm-1": 504, "symmetry": "A", "area_percent_of_strongest": 4, "kinetic_energy_and_motion": "P 35%, S 32%, O 28%"}, {"frequency_cm-1": 544, "symmetry": "A", "area_percent_of_strongest": 3, "kinetic_energy_and_motion": "P 55%, S 32%"}, {"frequency_cm-1": 553, "symmetry": "A", "area_percent_of_strongest": 3, "kinetic_energy_and_motion": "P 62%, S 36%"}, {"frequency_cm-1": 978, "symmetry": "A", "area_percent_of_strongest": 3, "kinetic_energy_and_motion": "O 69%, P 31%; stretches P–O"}], "optical_modes_by_where_symmetry_allows_them": {"Raman and infrared": "15A"}, "mean_electronic_permittivity": 4.41}, "ground_state": {"method": "r²SCAN", "program": "dft", "energy_above_hull_meV_per_atom": 61, "magnetic_order": "none"}, "notes_on_the_results": {"notes": ["The line at 94 cm⁻¹ is 88% as strong as the strongest, so a small error could make them change places.", "In the vibration at 291 cm⁻¹, with the largest move of an atom taken as 0.1 Å, the first-order changes of length include +0.03 Å for Ga–O (1.90 Å long), +0.01 to +0.03 Å for P–S (2.04 to 2.06 Å long) and +0.06 to +0.07 Å for Ga–S (2.26 to 2.29 Å long, and changing most at 2.28).", "For the three strongest lines, the sites with at least 15% of the kinetic energy are: S3 (40%), S1 (32%) and S2 (20%) in the A line at 291 cm⁻¹; S1 (43%) and S3 (40%) in the A line at 94 cm⁻¹; Ga (35%), S3 (31%) and S1 (31%) in the A line at 159 cm⁻¹. An element's sites are numbered in the structure's order.", "Polar modes are given at their transverse frequencies, with only the Raman area that is scattered within about 15 cm⁻¹ of those. Their longitudinal and oblique waves scatter at other frequencies, up to 1038 cm⁻¹, and are left out of the lines, the total and the shares."]}, "run_times": {"this_property": ["r²SCAN DFPT Γ-point phonons, permittivity and Born charges with their ground state (6 atoms, 80 k-points, further k-points of its own for the field's response): 13 s on 16 vCPUs (AMD EPYC).", "r²SCAN DFPT Raman tensors and χ⁽²⁾ with their ground state (6 atoms, 3×3×3 k-mesh, 150-point k-mesh for the density and further k-points of its own for the field's response): 34 s on 16 vCPUs (Intel Xeon).", "Together these used 13 vCPU-minutes."]}}